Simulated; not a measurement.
{"formula": "Zr2Pt2Zn", "space_group": "P4/mbm", "property": "optical response and colour of a metal", "method": {"name": "r²SCAN", "program": "dft", "known_error": "In our tests on 21 metals, its reflectance near 633 nm missed the measured one by 4 percentage points in the median, but by 19 to 28 in copper, TiN and AuAl₂, and in an earlier test by 38 in VN."}, "notes": ["The spectrum is that of independent particles, without local fields or spin–orbit coupling. The free electrons' damping isn't calculated, but taken as 0.1 eV. The transitions between bands are smeared by 0.1 eV, and their lifetimes, which would smooth peaks and dips, are left out.", "A reflectance is a flat surface's at normal incidence, and the colour is that of its mirror reflection in daylight. They and ε are means over polarisations. The film is free-standing and has that mean ε, and the sunlight is AM1.5G. The sphere is far smaller than the wavelength, and a value for a range is a mean over photon energy. The dip is the lowest clear local minimum from 390 to 750 nm, and its place is only rough.", "The lowest plasmon is taken as the first energy at which ε₁ rises through zero with an ε₂ under 2, or under 5 if that zero is sharp. The strongest peak of energy loss can lie far higher. Over 8 eV ε₁ often grazes zero, so the plasmon can be many eV wide, and another zero could have counted. Its energy hasn't been tested against measurement."], "values": {"unscreened_plasma_energy_of_free_electrons_eV": 4.28, "least_unscreened_plasma_energy_over_polarisations_eV": 3.55, "polarisation_of_plasmon_and_onset": "along c", "lowest_plasmon_eV": 13.6, "interband_onset_eV": null, "reflectance_percent": {"450 nm": 48, "550 nm": 52, "633 nm": 50, "650 nm": 52}, "permittivity_at_633_nm": {"ε1": 0.32, "ε2": 15}, "dip_in_reflectance": {"wavelength_nm": 460, "reflectance_percent": 47}, "interband_ε2": {"0.5 eV": 71, "0.75 eV": 63, "1 eV": 40, "1.25 eV": 28, "1.5 eV": 22, "2 eV": 15, "3 eV": 17, "5 eV": 9.3}, "colour_CIELAB": {"L*": 77, "a*": -3, "b*": 3, "C*": 4}, "sunlight_absorbed_by_an_opaque_piece_percent": 41, "daylight_through_a_10_nm_film_percent": 26, "width_of_hyperbolic_range_eV": 0.0, "absorption_of_a_small_sphere_in_water_um2_per_um3": {"400 to 700 nm": 14, "700 to 1350 nm": 5.4}, "mean_interband_ε2_from_800_to_2500_nm": 44}, "structure": {"cell": {"a": 7.422, "c": 3.392}, "sites": [["Zr", "4g", 0.1709, 0.6709, 0], ["Pt", "4h", 0.3678, 0.8678, 0.5], ["Zn", "2b", 0, 0, 0.5]], "relaxed_in": "r²SCAN", "starting_structure": "a calculated one from the Alexandria database"}, "ground_state": {"method": "r²SCAN", "program": "dft", "energy_above_hull_meV_per_atom": 110, "magnetic_order": "none"}, "notes_on_the_results": {"notes": ["The free electrons' plasma energy is 4.28 eV (3.5 across c and 5.4 along c). The plasmon is given for light polarised along c, where the crystal conducts best. That polarisation's ε₁ first rises through zero at 2.61 eV, but with an ε₂ of 11 that is too damped to count as a plasmon. The lowest zero that is sharp, or has little loss, is the plasmon at 13.60 eV.", "Up to 8 eV, the mean ε₂ of the transitions between bands has a local peak of 11 at 4.4 eV. For light polarised along c, the ε₂ of the transitions between bands is already over 1 at 0.3 eV, the lowest energy that is looked at, so no onset is given. A clear window, in which it stays under 1 just above the plasmon, is looked for only where the plasmon lies under 5 eV.", "At 633 nm, by axis, ε is 4.8 + 15i across c and −8.6 + 15i along c. Depending on the polarisation, it reflects 44% across c and 63% along c, a contrast of 19 points.", "The absorption of a small sphere of it in water has no strong, clear peak between 0.5 and 5 eV, but rises to 50 μm² per μm³ by 5 eV. The sphere's plasmon needs ε₁ near −3.5 and a small ε₂.", "From 1.58 eV to 2.60 eV, ε₁ is negative for one polarisation and positive for another, and that is the widest of several such stretches. But to count as hyperbolic it has to be larger in size than ε₂ in both, and no such range is 0.05 eV wide. Within that stretch it comes nearest at 2.19 eV, where ε is 8.2 + 18i across c and −7.2 + 15i along c."]}, "run_times": {"this_property": ["r²SCAN single point with independent-particle optics (10 atoms, 350 k-points, 175-point k-mesh for the optics, 171 bands, k·p interpolation between the k-points): 71 s on 4 vCPUs (AMD EPYC)."]}}